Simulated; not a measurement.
{"formula": "Nb2Cr4Si5", "space_group": "Ibam", "property": "surface energy and work function", "of": {"face": "(0 1 1)", "termination": "Cr2Si, with Nb at 0.37 Å beneath it as cut"}, "method": {"name": "r²SCAN on a slab", "program": "dft"}, "notes": ["The cut breaks 22.5 Cr–Si (2.34 to 2.72 Å), 12.9 Nb–Cr (2.88 to 3.19 Å), 9.7 Nb–Si (2.72 to 2.75 Å), 6.4 Cr–Cr (2.44 to 3.02 Å), 6.4 Si–Si (2.34 to 2.67 Å) and 3.2 Nb–Nb (3.03 Å) bonds per nm², for the two new faces together.", "The slab is bare and stoichiometric. A learned potential (PET-OMat) chose its cut and starting positions, from which r²SCAN relaxed it.", "The remaining notes are on the crystal's structure and ground state.", "r²SCAN can give a metal moments that are too large, or that the real one lacks, and can choose the wrong order."], "caution": "Some of these results are doubtful; see the notes after them.", "values": {"surface_energy_J_per_m2": null, "work_function_eV": null}, "structure": {"cell": {"a": 7.502, "b": 15.818, "c": 4.86}, "sites": [["Nb", "8j", 0.1211, 0.1423, 0], ["Cr", "8g", 0, 0.3085, 0.25], ["Cr", "8j", 0.2445, 0.4388, 0], ["Si", "4a", 0, 0, 0.25], ["Si", "8j", 0.0786, 0.564, 0], ["Si", "8j", 0.2065, 0.7876, 0]], "relaxed_in": "r²SCAN", "starting_structure": "a calculated one from the Materials Project", "slab": {"atoms": 66, "thickness_A": 13.9, "surface_cell": {"a": 7.5, "b": 9.08, "gamma": 114.3}}}, "ground_state": {"method": "r²SCAN", "program": "dft", "energy_above_hull_meV_per_atom": 0, "magnetic_order": "antiferromagnetic"}, "notes_on_the_results": {"notes": ["The slab, or the cell that it's set against, may not have kept the crystal's state of spins and orbitals. So its figures are unreliable, and none is given as a value.", "The remaining notes are on the crystal's structure and ground state.", "In its magnetic order, a distortion strains the crystal by up to 0.2% and shifts atoms by up to 0.04 Å, which is averaged out in the structure that is given."], "on_the_method": {"known_error": "None applies, since it gives no value."}}, "run_times": {"this_property": ["The learned potential PET-OMat, first guess at the structure, which DFT may not use (22 atoms): 15 s on 4 vCPUs (Intel Xeon).", "The learned potential PET-OMat, screening and relaxations of candidate slabs, 5 runs: from 83 s (at most 96 atoms, 1 face) to 5.8 min (at most 96 atoms, 12 faces) on 16 vCPUs, summing to 15 min.", "r²SCAN relaxation in a fixed cell, 5 runs (spin-polarised, cell with vacuum): from 6.0 min (66 atoms, 20 k-points, 7 steps) to 25 min (88 atoms, 20 k-points, 12 steps) on 16 vCPUs (AMD EPYC), summing to 59 min.", "r²SCAN relaxation in a fixed cell (44 atoms, 32 k-points, spin-polarised, cell with vacuum, 6 steps): 10 s on one H100 GPU.", "r²SCAN single point, 9 runs (spin-polarised): from 3.1 min (22 atoms, 672 k-points) to 17 min (88 atoms, 48 k-points, cell with vacuum) on 16 vCPUs (AMD EPYC), summing to 66 min.", "r²SCAN single point, 2 runs (spin-polarised): 13 s (22 atoms, 720 k-points) and 21 s (44 atoms, 432 k-points) on one H100 GPU.", "Together these used 37 vCPU-hours and 45 s of an H100.", "These runs were for 6 cuts of its faces together."]}}